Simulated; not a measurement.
{"formula": "Rb6Au2OBr2", "space_group": "C2/m", "property": "orbital make-up of the electronic states", "method": {"name": "r²SCAN+rVV10, with Löwdin's projections of the states", "program": "our DFT code", "known_error": "In our tests on 61 crystals, our DFT code and VASP agreed within 0.05 eV on a centre and 1 point on a share nine times in ten, but another choice of orbitals often changes a share by 10 to 60% of itself, and typically moves a centre by 0.1 eV, or by 0.3 for an early metal's d and 0.7 for a metal's p."}, "notes": ["Our DFT code projects the states on free atoms' orbitals, made orthogonal by Löwdin's method, and our own script averages over energy, so counts and shares are approximate.", "A shell's centre is the mean energy of the middle 80% of its filled states, over all its element's atoms, and its marks are the means around their 10% and 90% points. Its count includes its share of the bonds, so a formally empty shell has one too.", "What a shell has below the lowest energy that is counted, as in the 2s bands of N, O and F, is left out, so its count can be short.", "Energies are from the valence-band top, and states are counted down to −12 eV, or −17 for Rb 4p. A shell may have gaps between its marks, so its centre is a mean and needn't be a level. Weight in a distant band can pull a mark far out, and the centre too.", "The shares of the highest filled and the lowest empty state are means over any states that are degenerate with them. Those within 0.3 eV can differ, since a flatter band nearby can outweigh that state.", "These states are calculated without spin–orbit coupling, which would split Au 5d, Br 4p and Rb 4p.", "The remaining notes are on the crystal's structure and ground state.", "In our tests on compounds of Rh, Ir, Pd, Pt or Au with oxygen or a halogen, the gap in r²SCAN+rVV10 was typically 30 to 50% narrower than HSE06's, which may itself be too wide."], "caution": "Some of these results are doubtful; see the notes after them.", "values": {"filled_shells": {"Rb 4p": {"electrons_per_atom": 6.0, "centre_eV": -11.11, "lower_mark_eV": -11.4, "upper_mark_eV": -10.8}, "Au 5d": {"electrons_per_atom": 10.0, "centre_eV": -2.48, "lower_mark_eV": -2.6, "upper_mark_eV": -2.4}, "O 2p": {"electrons_per_atom": 5.4, "centre_eV": -0.06, "lower_mark_eV": -0.1, "upper_mark_eV": 0.0}, "Br 4p": {"electrons_per_atom": 5.8, "centre_eV": -3.03, "lower_mark_eV": -3.3, "upper_mark_eV": -2.7}}, "shares_within_0.3_eV_of_the_valence_band_top_percent": {"O 2p": 88, "the rest": 11}, "shares_within_0.3_eV_of_the_conduction_band_bottom_percent": {"O 2p": 3, "Br 4p": 2, "the rest": 95}, "shares_of_the_highest_filled_state_percent": {"O 2p": 89, "the rest": 10}, "shares_of_the_lowest_empty_state_percent": {"O 2p": 4, "Br 4p": 2, "the rest": 94}}, "structure": {"cell": {"a": 8.4, "b": 13.559, "c": 8.096, "beta": 109.83}, "sites": [["Rb", "4i", 0.1867, 0, 0.2845], ["Rb", "8j", 0.2088, 0.1463, 0.7099], ["Au", "4g", 0, 0.1897, 0], ["O", "2c", 0, 0, 0.5], ["Br", "4h", 0, 0.3439, 0.5]], "relaxed_in": "r²SCAN+rVV10", "starting_structure": "a calculated one from the Alexandria database"}, "ground_state": {"method": "r²SCAN+rVV10", "program": "our DFT code", "energy_above_hull_meV_per_atom": 83, "magnetic_order": "none"}, "notes_on_the_results": {"notes": ["The highest energy at which Rb 4p holds most of the states is −10.71 eV, and the next band begins 7.35 eV above that.", "The rest of the states lies in shells that aren't named, such as most elements' outer s, or in no orbital, as between the atoms. At the conduction-band bottom it is so large that the named shells are a poor description. Most metals' empty p shells aren't projected on, so their neighbours' counts and shares take in part of that weight."]}, "run_times": {"this_property": ["Our DFT code, r²SCAN+rVV10 single point with density of states (11 atoms, 4×4×4 k-mesh, 8×8×8 k-mesh for the density of states): 63 s on 16 vCPUs (Intel Xeon)."]}}